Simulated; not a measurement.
{"formula": "BaTe", "space_group": "Fm-3m", "property": "the band gap as a Kohn–Sham gap plus an explicit derivative discontinuity", "method": {"name": "the GLLB-SC potential, starting from the crystal as relaxed in r²SCAN+rVV10", "program": "GPAW 26.7.0", "run_in": "GLLB-SC", "in_general": "Kuisma and colleagues' potential (2010) models exact exchange, and jumps when an electron is added. It runs self-consistently on the ground state's structure, in any antiferromagnetic order, without spin–orbit coupling. Against measured gaps (Tran and Blaha's list, 2017), at measured cells, ours err by 0.35 eV without bias for 29 common s–p semiconductors. They average 0.8 eV too high for 19 wide-gap insulators, and 0.9 too low for four copper(I) compounds. GPAW gives the levels and the discontinuity, and our own scripts find the band edges. Any check in JDFTx uses pseudopotentials from an atomic solver of our own, since it can't read GPAW's files."}, "structure": {"cell": {"a": 7.016}, "sites": [["Ba", "4a", 0, 0, 0], ["Te", "4b", 0.5, 0.5, 0.5]], "relaxed_in": "r²SCAN+rVV10", "starting_structure": "a measured one from the Crystallography Open Database"}, "values": {"band_gap_in_GLLB-SC_in_eV": 3.23, "excess_of_the_least_direct_gap_over_the_band_gap_in_GLLB-SC_in_eV": 0.34}, "notes_on_the_results": {"notes": ["Band gap in GLLB-SC, by GPAW, on the structure that r²SCAN+rVV10 gave: 3.23 eV, indirect, from Γ to X. The least direct gap is 3.56 eV, at X.", "The Kohn–Sham levels lie 2.09 eV apart, and the derivative discontinuity raises the empty ones by 1.13 eV.", "Band gap in r²SCAN+rVV10 itself, by our DFT code in the ground state: 1.91 eV, indirect, from Γ to X."]}, "run_times": {"this_calculation": ["GPAW, GLLB-SC ground state and band-edge search (2 atoms, 5×5×5 k-mesh): 24 s on 16 vCPUs (Intel Xeon)."]}}